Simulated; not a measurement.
{"material": "amorphous B₆₂Ca₂₁Si₁₇ oxynitride with 32% N", "nominal_atomic_percent": {"B": 27.24, "Ca": 9.23, "N": 17.94, "O": 38.12, "Si": 7.47}, "how_its_cells_were_made": "The learned potential PET-MAD-S 1.6 cooled 6 melts of about 99 atoms (starting temperature 2900 to 3600 K) at 79 to 100 K/ps, with its pressure corrected to DFT's, to 45% of their starting temperature, and then to 300 K in a few ps. VASP, in r²SCAN+rVV10 without spin, then relaxed each glass's atoms and volume at 0 K. Springs kept the hot anions from pairing. So fast a quench leaves more disorder than a real glass has, and the composition may really crystallise or unmix.", "caution": "Some of these results are doubtful; see the notes after them.", "cell": "Number 4 of 6. One cell's values scatter about the glass's.", "atoms_in_the_cell": {"B": 26, "Ca": 9, "N": 18, "O": 37, "Si": 8}, "structure": {"method": "A learned potential's quench, last relaxed in r²SCAN+rVV10 by our DFT code.", "cubic_cell_side_angstrom": 10.685, "positions_angstrom": {"B": [[6.89, 2.61, 6.47], [0.57, 2.74, 7.4], [0.28, 5.68, 3.34], [6.26, 10.61, 0.14], [3.06, 9.26, 10.33], [3.17, 3.8, 0.68], [4.49, 4.49, 3.33], [10.1, 6.88, 5.22], [2.22, 4.55, 2.73], [5.77, 6.63, 2.98], [5.48, 7.68, 6.48], [8.71, 9.27, 3.02], [1.02, 5.68, 0.88], [7.99, 10.33, 8.76], [10.6, 0.54, 0.29], [1.65, 9.81, 3.84], [6.34, 8.18, 0.78], [3.93, 8.99, 7.96], [7.03, 6.3, 9.83], [7.03, 7.91, 4.52], [3.0, 8.94, 2.2], [0.61, 8.76, 5.84], [1.08, 7.92, 10.61], [9.69, 8.83, 0.78], [6.79, 3.7, 3.31], [7.06, 4.15, 8.41]], "Ca": [[1.73, 0.04, 8.08], [8.37, 6.1, 2.17], [3.82, 0.92, 1.87], [1.63, 2.84, 4.79], [2.92, 6.83, 4.93], [9.58, 0.54, 5.67], [4.95, 2.53, 9.74], [0.73, 3.06, 10.42], [4.13, 6.46, 0.79]], "N": [[8.22, 5.97, 10.5], [2.03, 4.62, 1.31], [6.72, 10.36, 9.44], [10.28, 3.05, 8.35], [3.47, 9.24, 1.0], [0.68, 7.46, 5.39], [8.08, 9.0, 8.09], [6.48, 5.41, 8.8], [4.55, 5.86, 3.14], [5.53, 3.53, 3.79], [6.37, 7.63, 10.09], [6.46, 3.8, 7.13], [6.09, 7.26, 1.8], [5.25, 8.5, 7.67], [10.34, 7.86, 10.68], [1.45, 5.05, 3.8], [2.6, 8.82, 3.47], [4.96, 6.37, 6.36]], "O": [[0.65, 1.59, 6.64], [9.34, 10.48, 3.24], [3.8, 3.06, 5.81], [2.87, 8.99, 7.16], [9.82, 6.83, 8.37], [10.4, 1.96, 4.01], [5.65, 1.05, 0.54], [6.85, 6.66, 3.97], [8.97, 8.46, 1.93], [7.71, 3.16, 9.14], [4.03, 4.4, 8.06], [1.28, 0.12, 2.91], [3.88, 9.62, 9.3], [10.48, 9.19, 6.94], [0.23, 5.31, 10.38], [3.31, 3.74, 3.12], [0.06, 5.93, 1.99], [8.17, 2.12, 6.76], [4.01, 1.17, 4.05], [0.72, 0.79, 9.98], [1.66, 3.64, 7.13], [7.88, 3.92, 2.78], [1.8, 6.91, 0.5], [4.35, 4.34, 0.33], [9.86, 6.03, 4.14], [2.92, 2.48, 0.44], [10.47, 1.53, 1.33], [1.0, 9.89, 5.07], [6.39, 9.55, 1.03], [8.98, 7.25, 6.0], [3.34, 1.85, 8.2], [9.78, 10.16, 0.57], [6.17, 1.81, 5.63], [7.91, 8.87, 4.04], [1.76, 8.92, 9.97], [8.89, 0.68, 8.68], [6.24, 8.36, 5.53]], "Si": [[4.84, 2.27, 4.8], [9.32, 8.03, 7.41], [6.47, 8.76, 8.8], [5.36, 5.2, 7.43], [10.5, 0.91, 2.84], [9.71, 6.39, 9.96], [8.84, 2.28, 8.3], [3.21, 3.18, 7.35]]}}, "density": {"method": "The volume that VASP's r²SCAN+rVV10 gave after the learned potential's quench.", "known_error": "It was 4% from the measured density (root mean square) in 45 oxide glasses and dense films.", "g_per_cm3": 2.33}, "thermal_conductivity": {"method": "Calculated by the harmonic theory of Allen and Feldman, in r²SCAN+rVV10 without spin, by our plane-wave PAW DFT code. That relaxed the cell's atoms again at its volume, to 0.003 eV/Å, and found its force constants by perturbation theory, at 500 eV and Γ. They were interpolated to 4×4×4 wavevectors, with the long-ranged forces of the Born charges. A mode's diffusivity sums its couplings to the others by the heat flux, and we gave that sum's delta function a Gaussian's standard deviation of 1.8 meV, which is four spacings of the lower half of the modes. The modes have Bose–Einstein statistics, and the structure is frozen at every temperature. Anharmonicity, the long free paths of sound waves, any electrons' heat and a film's interfaces are left out.", "known_error": "It usually reads low, and it failed its check on films. For about 55 bulk oxide glasses at room temperature, it gave a median 0.8 of the measured value, and 0.65 to 1.1 for eight in ten. About a quarter of those were measured as diffusivities, which we multiplied by our own heat capacities. For 19 oxide and nitride films the median was 0.8 too, but that range was 0.5 to 1.6, and it predicted the changes between one laboratory's films no better than assuming none. In–Zn and In–Ga–Zn oxides read 0.45 to 0.75, and no oxide of Hf or Zr could be checked. Other temperatures are nearly unchecked, and the cold values can be much lower still, as Si₃N₄'s was at 100 K.", "at_300_k_w_per_m_k": 0.706, "along_x_y_and_z_at_300_k_w_per_m_k": [0.743, 0.595, 0.78], "by_temperature_w_per_m_k": {"100 K": 0.357, "150 K": 0.489, "200 K": 0.582, "250 K": 0.651, "300 K": 0.706, "400 K": 0.787, "500 K": 0.843, "600 K": 0.882}}, "dielectric_response": {"method": "Perturbation theory in r²SCAN+rVV10 by our DFT code, on a shifted 2×2×2 mesh, with the ions' part from the harmonic modes at Γ. One soft mode can dominate that part in a cell.", "known_error": "These weren't themselves checked against measurements. In 356 oxide cells both constants were a median 2% above those of a method in VASP, whose static constant erred by about 25% against measured oxides. That one was 1.6 to 1.8 times too high for five of nine films with much La or Zr, and only 0.4 to 0.6 of the four highest measured constants, those of Nb₂O₅, SrTa₂O₆, LaLuO₃ and a bismuth borate.", "electronic_dielectric_constant": 2.77, "static_dielectric_constant": 6.16, "mean_born_charges_e": {"B": 2.05, "Ca": 2.35, "N": -2.0, "O": -1.72, "Si": 3.15}}, "notes_on_the_results": {"caution": ["In this cell, as last relaxed in r²SCAN+rVV10 by our DFT code, boron has only two neighbours within 2 Å at 2 of 26 sites. The learned potential's fast quench often leaves such atoms, which a real glass needn't have. In r²SCAN+rVV10, cells with them typically have a harmonic mode at 1,800 to 2,100 cm⁻¹, which cells without them lack."]}, "run_times": ["r²SCAN+rVV10 relaxation, perturbation theory with a field and Allen–Feldman sums in our DFT code (98 atoms): 351 s on 16 vCPUs (AMD EPYC)."]}